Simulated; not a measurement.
{"formula": "AlGeP", "space_group": "P3m1", "property": "second-order optical susceptibility", "method": {"name": "r²SCAN perturbation theory to third order, for the electrons at low frequency with the ions held", "program": "The DFT code, with our own scripts for the figures over directions", "known_error": "In our tests on CdTe, ZnGeP₂, GaAs and ZnO, whose gaps in r²SCAN are under 1.5 eV, the largest entries were 1.2, 1.2, 1.35 and 3.2 times those measured with infrared light (ZnO's by Zu et al., arXiv:2304.14532), and a smaller entry was far rougher."}, "notes": ["The response has local fields but no excitons, and keeps r²SCAN's own gap, which is about 1.0 eV on its k-mesh, though a mesh can miss the band edges.", "d is half of χ⁽²⁾, in Voigt's notation with x along a and z along c. Symmetry, and Kleinman's at low frequency, gives the entries that aren't listed, and all change sign in the inverted crystal.", "A powder's d is Kurtz and Perry's root mean square over orientations, which ignores phase matching. The largest d is a size, without its sign."], "values": {"powder_d_pm_per_V": 18.6, "largest_d_with_pump_and_harmonic_polarised_alike_pm_per_V": 43.8, "light_polarised_for_that_d": "along c", "d_pm_per_V": {"d33": -43.8, "d31": 9.6, "d22": 5.57}, "refractive_indices_for_light_polarised": {"across c": 3.156, "along c": 3.077}, "miller_ratio_pm_per_V": 0.027}, "structure": {"cell": {"a": 3.92, "c": 9.641}, "sites": [["Al", "1a", 0, 0, 0], ["Al", "1b", "1/3", "2/3", 0.3268], ["Ge", "1a", 0, 0, 0.7411], ["Ge", "1c", "2/3", "1/3", 0.6521], ["P", "1b", "1/3", "2/3", 0.0816], ["P", "1c", "2/3", "1/3", 0.4067]], "relaxed_in": "r²SCAN", "starting_structure": "a calculated one from the Alexandria database"}, "ground_state": {"method": "r²SCAN", "program": "dft", "energy_above_hull_meV_per_atom": 63, "magnetic_order": "none"}, "notes_on_the_results": {"notes": ["Miller's ratio is the powder's d over the cube of the mean linear susceptibility. The run bounds its own numerical error at 0.02 pm/V in an entry of d.", "The remaining notes are on the crystal's structure and ground state.", "At its size, the gap in r²SCAN is typically 20 to 40% too narrow, by our tests, and can be under half the real one."]}, "run_times": {"this_property": ["r²SCAN DFPT Raman tensors and χ⁽²⁾ with their ground state (6 atoms, 108 k-points, 2,023-point k-mesh for the density and further k-points of its own for the field's response): 5.7 min on 16 vCPUs (Intel Xeon)."]}}